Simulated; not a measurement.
{"formula": "Ba2CuGa", "space_group": "P2_1/m", "property": "plasma frequency and Fermi velocity", "method": {"name": "r²SCAN", "program": "The DFT code and BoltzTraP2 26.3.1", "known_error": "In our tests on 28 metals, its plasma frequencies missed the measured ones by 13% in the median and were mostly too high, most of all in the magnets Fe and FeSn, at 1.7 and 2.6 times the measured."}, "notes": ["BoltzTraP2 interpolated the bands from 1600 irreducible k-points. The sums over the Fermi surface are at 300 K, without spin–orbit coupling. The plasma frequency is Drude's, unscreened. All electrons are taken to have one mean free path λ, which isn't calculated. Correlations that make electrons heavier are left out."], "caution": "The crystal's structure or ground state is in some doubt; see the notes after the results.", "structure": {"cell": {"a": 6.014, "b": 4.626, "c": 9.554, "beta": 98.2}, "sites": [["Ba", "2e", 0.2321, 0.25, 0.4369], ["Ba", "2e", 0.7254, 0.25, 0.9127], ["Cu", "2e", 0.1918, 0.25, 0.7717], ["Ga", "2e", 0.7047, 0.25, 0.2621]], "relaxed_in": "r²SCAN", "starting_structure": "a guess, made by putting other elements into a known structure and scaling its cell"}, "values": {"plasma_frequency_eV": 1.86, "rms_fermi_velocity_1e5_m_per_s": 2.76, "resistivity_times_mean_free_path_1e-16_ohm_m2": 42.9, "lowest_plasma_frequency_eV": 1.34, "highest_plasma_frequency_eV": 2.26, "resistivity_times_mean_free_path_along_best_axis_1e-16_ohm_m2": 30.4, "resistivity_times_mean_free_path_along_worst_axis_1e-16_ohm_m2": 78.8}, "ground_state": {"method": "r²SCAN", "program": "dft", "energy_above_hull_meV_per_atom": 26, "magnetic_order": "none"}, "notes_on_the_results": {"notes": ["The plasma frequency is 2.26 eV along b, 1.84 at 13° from the normal to the ab plane and 1.34 at 13° from a, with a root mean square of 1.86. On their own k-mesh, these sums have 0.57 states per eV and atom at the Fermi level.", "The resistivity times λ is 30.4 × 10⁻¹⁶ Ω m² along b, 41.2 at 16° from the normal to the ab plane and 78.8 at 16° from a, with a harmonic mean of 42.9.", "The remaining notes are on the crystal's structure and ground state.", "Another structure of this formula, one from Alexandria in space group Cm, lies 12 meV per atom below the crystal."]}, "run_times": {"this_property": ["r²SCAN single point with band energies, 7 runs (8 atoms, 180 k-points): from 6 s (bands at 87 k-points) to 79 s (bands at 583 k-points) on 16 vCPUs, summing to 2.9 min.", "BoltzTraP2, band interpolation and Boltzmann transport, 4 runs (8 atoms, 8 bands): from 3 s (87 irreducible k-points) to 11 s (1,600 irreducible k-points) on 4 vCPUs (AMD EPYC), summing to 20 s.", "Together these used 47 vCPU-minutes."]}}